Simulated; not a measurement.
{"formula": "Mn2Al5", "space_group": "P6_3/mmc", "property": "magnetic ground state among collinear orders", "method": {"name": "r²SCAN", "program": "dft", "known_error": "On metals of V to Ni other than oxides and halides in our tests, it told rightly whether a magnet has a net moment or is an antiferromagnet in 82 of 96, made strong magnets' net moments 14% too large on average, and gave moments to 13 of 22 that have no magnetic order. Its competing phases and elements may have used one too. Put on one zero, their energies agreed within 0.13 meV per atom in nine of ten, but about one magnetic run in fifty ended in another state."}, "notes": ["The moments are spins alone, and a site's is that within a sphere whose radius is about 0.4 of its atom's shortest bond.", "A label such as Mn1 counts that element's sites, in the structure's order.", "r²SCAN can give a metal moments that are too large, or that the real one lacks, and can choose the wrong order."], "caution": "Some of these results are doubtful; see the notes after them.", "structure": {"cell": {"a": 7.628, "c": 8.136}, "sites": [["Mn", "2c", "1/3", "2/3", 0.25], ["Mn", "6h", 0.8823, 0.7646, 0.25], ["Al", "2a", 0, 0, 0], ["Al", "6h", 0.5349, 0.0698, 0.25], ["Al", "12k", 0.1983, 0.3966, 0.0475]], "relaxed_in": "r²SCAN", "starting_structure": "a calculated one from the Alexandria database"}, "values": {"magnetic_order": "antiferromagnetic", "kind_of_order_is_decided_in_this_method": true, "net_moment_μB_per_formula_unit": 0.0, "site_moments_μB": {"Mn1": [2.23, -2.23], "Mn2": [2.51, -2.51], "Al2": [0.05, -0.05]}, "list_of_orders": [{"order": "the ground state's order (spins opposed in none of the Mn2–Mn2 pairs at 2.70 Å, none of the Mn1–Mn2 pairs at 3.86 Å and all of the Mn2–Mn2 pairs at 4.33 Å)", "energy_meV_per_magnetic_atom": -31}, {"order": "spins opposed in none of the Mn2–Mn2 pairs at 2.70 Å, none of the Mn1–Mn2 pairs at 3.86 Å and half of the Mn2–Mn2 pairs at 4.33 Å", "energy_meV_per_magnetic_atom": -24}, {"order": "parallel spins", "energy_meV_per_magnetic_atom": 0}]}, "ground_state": {"method": "r²SCAN", "program": "dft", "energy_above_hull_meV_per_atom": 12}, "notes_on_the_results": {"notes": ["By their coarse meshes of k-points, the list's energies can be several meV off.", "Learned potentials relaxed some other structures of this formula and put them higher, and DFT didn't calculate them, so one may still be lower.", "Spins are parallel out to 3.87 Å, and opposed in all of the Mn2–Mn2 pairs at 4.36 Å and in none at 4.93 Å. The spins form alternating (001) layers, 4.1 Å apart.", "This is the lowest state found from 36 collinear starts. The list's distances and energies, per Mn, are from rougher runs with fewer k-points, on the structure relaxed from parallel spins. With the two compared states relaxed and with the full k-points, this state lies 34 meV per Mn below parallel spins. The list leaves out further states, from +42 up."]}}